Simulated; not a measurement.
{"series": "MoI4* → MoI3* + I* on tetragonal MoSi₂(112)", "what_changes": "the layer that covers the face", "about": "These values are gathered from the members' own records, and the series may have further members that aren't given here. A pair of members is compared in the methods that have both. The methods disagree on it if two put it in opposite orders, each by more than any stated margin, and it's otherwise too close to tell if one is within that margin. Signs are counted likewise. A percentage is null where the mean size is within the margin. Agreement between methods doesn't show that they're right.", "quantities": [{"quantity": "the top above the free molecule, in eV", "methods_and_checks": ["Plane-wave PAW DFT. rev-vdW-DF2 made the structures and vibrations, from starts that learned potentials proposed, and r²SCAN+rVV10, optB88-vdW and RPBE are single points on those structures. optB88-vdW is close kin to rev-vdW-DF2, so their agreement shows little. RPBE has no dispersion, so it binds large fragments too weakly, to the slab and to each other. A star marks what is adsorbed. Energies are electronic, with no zero-point energy unless they say so. PET-MAD ran with D3 dispersion. A covered cell keeps its whole layer, and no barrier to getting through that is counted. Against 15 barriers of small molecules on Ru, Rh, Ir and NiAl, derived from measurements (three are those of functionals that match molecular beams, one of them RPBE), the mean absolute error was 0.41 eV (46% of the mean size) in rev-vdW-DF2, 0.50 (55%) in r²SCAN+rVV10, 0.35 (39%) in optB88-vdW and 0.16 (18%) in RPBE. On average rev-vdW-DF2 put the 7 from the gas 0.56 eV (77%) too low, the 5 splittings on the surface 0.29 eV (31%) too low and the 3 recombinations 0.28 eV (22%) too high. In rev-vdW-DF2, 29 differences between them of over 0.2 eV (0.87 on average) were 58% off, and 86% had the right sign. So rev-vdW-DF2 missed our pass mark (0.2 eV and 25%, with differences under 50% off and 85% right in sign). RPBE met it. Trends between faces are barely tested. No measured case had a halogen, a precursor or a large ligand, or was on Mo or a silicide. That check is of clean faces. Among spectators only two values were checked, water's binding among O on Ru and CO's barrier to burning among O on Rh (with 0.44 of a layer, against the measured 0.5), and the mean absolute error was 0.18 eV (20% of the mean size) in rev-vdW-DF2, 0.33 (37%) in r²SCAN+rVV10, 0.18 (21%) in optB88-vdW and 0.27 (30%) in RPBE. These are too few for a pass."], "members": [{"member": "N(CH3)2*, 5 in the cell, or 4.0 a nm²", "note": "Its own record lists doubts. ", "rev-vdW-DF2": 0.33, "r²SCAN+rVV10": -0.17, "optB88-vdW": 0.15, "RPBE": 2.2}, {"member": "CH3*, 8 in the cell, or 6.5 a nm²", "note": "Its own record lists doubts. ", "rev-vdW-DF2": 0.35, "r²SCAN+rVV10": 0.61, "optB88-vdW": 0.38, "RPBE": 3.76}, {"member": "H*, 9 in the cell, or 7.3 a nm²", "note": "Its own record lists doubts. ", "rev-vdW-DF2": -2.0, "r²SCAN+rVV10": -1.79, "optB88-vdW": -1.88, "RPBE": 0.21}, {"member": "Cl*, 10 in the cell, or 8.1 a nm²", "note": "On the lowest proposed path DFT found no saddle, and its products relaxed straight back to the reactants. The path may rise further, so the barrier is a lower bound for it. Its own record lists doubts. ", "r²SCAN+rVV10": 1.15, "optB88-vdW": 1.28, "RPBE": 3.34}, {"member": "Si*, 21 in the cell, or 16.9 a nm²", "note": "Its own record lists doubts. ", "rev-vdW-DF2": -3.26, "r²SCAN+rVV10": -3.4, "optB88-vdW": -3.27, "RPBE": -1.11}, {"member": "Mo*, 24 in the cell, or 19.4 a nm²", "note": "On the lowest proposed path DFT couldn't converge this step's saddle, so the barrier is only an estimate, which may be too high or too low. Its own record lists doubts. ", "rev-vdW-DF2": -8.14, "r²SCAN+rVV10": -8.56, "optB88-vdW": -7.96, "RPBE": -5.82}]}]}